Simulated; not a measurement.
{"formula": "K2ZrI2Br4", "space_group": "C2/m", "property": "spin–orbit splittings at the band edges", "method": {"name": "r²SCAN with spin–orbit coupling", "program": "dft", "known_error": "In our tests on 11 semiconductors with no atom heavier than tellurium, r²SCAN's split-off energies were typically 5% under the measured ones (in Carrier and Wei, arXiv:cond-mat/0403409), while its gaps are usually too narrow, and its spin splittings have had only one test against measurement (Sakano et al., arXiv:1205.3005)."}, "notes": ["The bands, and so the gap, were made self-consistent with spin–orbit coupling, with no atom moved.", "The crystal has an inversion, which with time reversal keeps every level twofold, so no band's spins are split.", "The remaining notes are on the crystal's structure and ground state.", "The gap of a halide in r²SCAN+rVV10 is typically 25 to 35% too narrow, by our tests.", "With spin–orbit coupling a gap in r²SCAN+rVV10 is usually too narrow, so it needn't be nearer the real one than the gap without."], "structure": {"cell": {"a": 13.412, "b": 7.484, "c": 7.636, "beta": 124.11}, "sites": [["K", "4i", 0.2482, 0, 0.7902], ["Zr", "2a", 0, 0, 0], ["I", "4i", 0.2521, 0, 0.3344], ["Br", "8j", 0.0396, 0.2465, 0.801]], "relaxed_in": "r²SCAN+rVV10", "starting_structure": "a calculated one from the Alexandria database"}, "values": {"r²SCAN_gap_without_the_coupling_eV": 2.69, "r²SCAN_gap_with_the_coupling_eV": 2.43, "valence_top_at": "Γ", "conduction_bottom_at": "Γ", "valence_spin_splitting_meV": 0, "valence_spin_splitting_coefficient_α_eV_Å": 0, "conduction_spin_splitting_meV": 0, "conduction_spin_splitting_coefficient_α_eV_Å": 0}, "ground_state": {"method": "r²SCAN+rVV10", "program": "dft", "energy_above_hull_meV_per_atom": 13, "magnetic_order": "none"}, "notes_on_the_results": {"notes": ["Without the coupling, neither edge is a threefold level that lies clear of the other bands, so no split-off energy is given."]}, "run_times": {"this_property": ["r²SCAN single point, 2 runs (9 atoms): 9 s (3×3×3 k-mesh) and 17 s (5×5×5 k-mesh) on 4 vCPUs (Intel Xeon).", "r²SCAN single point with band energies (9 atoms, 3×3×3 k-mesh, bands at 86 k-points): 12 s on 16 vCPUs (Intel Xeon).", "r²SCAN single point with band energies, 3 runs (9 atoms, 3×3×3 k-mesh): from 11 s (bands at 11 k-points) to 17 s (bands at 42 k-points) on 4 vCPUs (Intel Xeon), summing to 40 s.", "r²SCAN+SOC single point with band energies (9 atoms, 3×3×3 k-mesh, with a search for the band edges over many further k-points): 12 s on 16 vCPUs (Intel Xeon).", "Together these used 11 vCPU-minutes."]}}